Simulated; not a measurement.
{"formula": "CaO", "space_group": "Fm-3m", "property": "relaxed structure and ground state", "method": {"name": "vdW-DF2", "program": "VASP 6.6.1", "in_general": "The crystal is relaxed with density functional theory in VASP, a plane-wave PAW code, using vdW-DF2, a nonlocal van der Waals functional, with spin. DFT starts from a learned potential's guess (PET-MAD or PET-OMat) where that lies near the starting structure, and from the starting structure too where the guess goes far. A few collinear magnetic orders are tried wherever a moment survives, and the relaxation keeps the starting symmetry unless such an order lowers it. All this is at 0 K, for perfectly ordered crystals, without zero-point energy, spin–orbit coupling or a Hubbard U. VASP gives the energies, forces and stresses, and our own optimiser moves the atoms and the cell, with the stress corrected for the finite cutoff."}, "values": {"volume_Å3_per_atom": 14.5, "density_g_per_cm3": 3.21, "formation_energy_eV_per_atom": -3.382, "band_gap_eV": 3.73, "least_direct_gap_eV": 4.1, "magnetic_order": "none"}, "structure": {"cell": {"a": 4.877}, "sites": [["Ca", "4a", 0, 0, 0], ["O", "4b", 0.5, 0.5, 0.5]], "relaxed_in": "vdW-DF2", "starting_structure": "a measured one from the Crystallography Open Database", "before_relaxation": {"space_group": "Fm-3m", "cell": {"a": 4.811}, "sites": [["Ca", "4a", 0, 0, 0], ["O", "4b", 0.5, 0.5, 0.5]]}}, "measured": ["Measured at 300 K: a = 4.811 Å (Fiquet et al., Physics and Chemistry of Minerals, 1999; COD 9006712). The relaxed volume is 4.2% larger."], "notes_on_the_results": {"notes": ["Relaxed CaO: space group Fm-3m, 2 atoms in the primitive cell, 14.50 Å³ per atom, 3.21 g/cm³", "Neighbours: Ca has 6 O at 2.44 Å [CaO₆ octahedron]. O has 6 Ca at 2.44 Å. The shortest Ca–Ca distance is 3.45 Å.", "Formation energy: −3.382 eV per atom, from fcc Ca (space group Fm-3m) and O₂ molecules.", "Magnetism: no moments survive from a start with parallel spins.", "Band gap (vdW-DF2): 3.73 eV, indirect, from Γ to X. The least direct gap is 4.10 eV, at X."]}, "run_times": {"this_calculation": ["VASP, vdW-DF2 single point, 2 runs (2 atoms): 10 s (6×6×6 k-mesh, spin-polarised, light settings) and 11 s (9×9×9 k-mesh) on 16 vCPUs (AMD EPYC).", "The learned potential PET-OMat, finite-difference Hessian to precondition DFT's relaxation (2 atoms): 11 s on 4 vCPUs (AMD EPYC).", "VASP, vdW-DF2 relaxation (2 atoms, 6×6×6 k-mesh, 3 steps): 23 s on 16 vCPUs (Intel Xeon).", "VASP, vdW-DF2 single point with band energies (2 atoms, 7×7×7 k-mesh, bands at 78 k-points): 40 s on 16 vCPUs (AMD EPYC).", "Together these used 23 vCPU-minutes."]}}